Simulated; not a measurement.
{"material": "amorphous Ta₀.₈Mg₀.₂O₂.₂ on GaN", "family": "amorphous insulators on GaN and silicon carbide", "design": {"channel": "GaN", "host": "Ta", "guest": "Mg", "share": 0.2, "nitrogen": 0}, "what": "one periodic stack of amorphous Ta₀.₈Mg₀.₂O₂.₂ and GaN(0001), with two interfaces", "formula": "Ga120Mg7Ta28H18N120O86", "method": "Quenched from the melt with the learned potential PET-MAD, and partly relaxed in r²SCAN with the channel's inner planes held. The barriers use this stack's line-up, HSE06 edges for the channel, and dielectric-dependent PBE0 edges for the vibrating glass. The channel is two mirrored halves, whose backs are capped with hydrogen and face each other across a gap.", "check_against_measurements": {"summary": "Barriers for holes were compared with 18 photoemission values from three groups, mostly of simple oxides on GaN. A change of insulator within one group's values was 0.63 eV off, against 1.03 eV for predicting no change, but among the metal oxides alone it was hardly better than predicting no change. Barriers for electrons failed the same check (1.6 eV off, no better than no change), and oxynitrides, the interface's own dipole and the other properties are unchecked.", "properties": {"barrier for holes": {"bar": "missed, with an error in a change of 0.63 eV, where 0.5 was allowed and predicting no change gives 1.03", "least_change_taken_as_resolved": "0.65 eV"}}, "failed": {"barrier for electrons": "an error in a change of 1.63 eV, against a bar of 0.50 and 1.60 for predicting no change"}}, "known_limit": "Against 12 measured cases on GaN and SiC, ten of this method's conduction edges were within about 0.8 eV, as often high as low. MgO's was about 3 eV too low, and that of an oxide of Al and Ti 1.5 eV too high. So a change in the barrier for electrons between insulators was no better than predicting none.", "caveats": ["By our own rule, a cell is partly crystallised if its cations' strongest Bragg peak is over half a perfect crystal's. Glassy ones have 0.15 to 0.4 of it, and some lie between.", "The hybrid's gaps of these glasses can miss those of real films by about 2 eV either way. Silica's is 9.9 eV against a measured 8.9 (Afanas'ev and Stesmans, 2000), and MgO's barriers on GaN are 2.3 eV for holes and 0.1 for electrons, against a measured 1.2 and 2.8 (Supardan and colleagues, 2019)."], "against_photoemission": "This very pair wasn't compared. In the check's Ta₂O₅ on GaN, the insulator's conduction edge over the channel's valence edge is 0.78 eV above one group's measured value, and the barrier for holes is 0.44 eV above one group's measured value. This design may miss by another amount.", "quench_ps": 14.1, "partly_crystallised": false, "strongest_bragg_peak_of_the_cations": 0.263, "barriers_ev": {"electrons": 1.297, "holes": 1.459}, "r2scan_gap_at_one_k_point_ev": 2.202, "largest_force_left_ev_angstrom": 0.077, "structure_from_learned_potential": {"lattice_angstrom": [[9.567, 5.524, 0.0], [-9.567, 5.524, 0.0], [0.0, 0.0, 46.574]], "sites_fractional": [["Ga", 0.9954, 0.5026, 0.6026], ["Ga", 0.1639, 0.8355, 0.5997], ["Ga", 0.9976, 0.0029, 0.6012], ["Ga", 0.1663, 0.336, 0.6028], ["Ga", 0.3281, 0.667, 0.603], ["Ga", 0.3291, 0.1682, 0.6016], ["Ga", 0.497, 0.5066, 0.6051], ["Ga", 0.6682, 0.8369, 0.6028], ["Ga", 0.4982, 0.0023, 0.6003], ["Ga", 0.6645, 0.3346, 0.6015], ["Ga", 0.826, 0.663, 0.6028], ["Ga", 0.8288, 0.1666, 0.6012], ["N", 0.1637, 0.6663, 0.5881], ["N", 0.3309, 0.0028, 0.5878], ["N", 0.1632, 0.1698, 0.5876], ["N", 0.3313, 0.5026, 0.5891], ["N", 0.4969, 0.8317, 0.5897], ["N", 0.4979, 0.3391, 0.5903], ["N", 0.6622, 0.6674, 0.5893], ["N", 0.8317, 0.0022, 0.5874], ["N", 0.6649, 0.1696, 0.5871], ["N", 0.8306, 0.5002, 0.5878], ["N", 0.9933, 0.8324, 0.5892], ["N", 0.9988, 0.3361, 0.59], ["Ga", 0.1665, 0.6658, 0.5464], ["Ga", 0.3333, 0.0008, 0.5461], ["Ga", 0.166, 0.1673, 0.5463], ["Ga", 0.3335, 0.5003, 0.5471], ["Ga", 0.4997, 0.8325, 0.5471], ["Ga", 0.5, 0.3349, 0.5474], ["Ga", 0.6657, 0.6664, 0.5472], ["Ga", 0.833, 0.0002, 0.5463], ["Ga", 0.667, 0.1675, 0.546], ["Ga", 0.8333, 0.5, 0.5465], ["Ga", 0.9983, 0.8329, 0.5467], ["Ga", 0.0002, 0.3339, 0.5472], ["N", 0.0, 0.5, 0.5329], ["N", 0.1667, 0.8333, 0.5329], ["N", 0.0, 0.0, 0.5329], ["N", 0.1667, 0.3333, 0.5329], ["N", 0.3333, 0.6667, 0.5329], ["N", 0.3333, 0.1667, 0.5329], ["N", 0.5, 0.5, 0.5329], ["N", 0.6667, 0.8333, 0.5329], ["N", 0.5, 0.0, 0.5329], ["N", 0.6667, 0.3333, 0.5329], ["N", 0.8333, 0.6667, 0.5329], ["N", 0.8333, 0.1667, 0.5329], ["Ga", 0.0, 0.5, 0.4909], ["Ga", 0.1667, 0.8333, 0.4909], ["Ga", 0.0, 0.0, 0.4909], ["Ga", 0.1667, 0.3333, 0.4909], ["Ga", 0.3333, 0.6667, 0.4909], ["Ga", 0.3333, 0.1667, 0.4909], ["Ga", 0.5, 0.5, 0.4909], ["Ga", 0.6667, 0.8333, 0.4909], ["Ga", 0.5, 0.0, 0.4909], ["Ga", 0.6667, 0.3333, 0.4909], ["Ga", 0.8333, 0.6667, 0.4909], ["Ga", 0.8333, 0.1667, 0.4909], ["N", 0.1667, 0.6667, 0.4772], ["N", 0.3333, 1.0, 0.4772], ["N", 0.1667, 0.1667, 0.4772], ["N", 0.3333, 0.5, 0.4772], ["N", 0.5, 0.8333, 0.4772], ["N", 0.5, 0.3333, 0.4772], ["N", 0.6667, 0.6667, 0.4772], ["N", 0.8333, 1.0, 0.4772], ["N", 0.6667, 0.1667, 0.4772], ["N", 0.8333, 0.5, 0.4772], ["N", 0.0, 0.8333, 0.4772], ["N", 1.0, 0.3333, 0.4772], ["Ga", 0.1667, 0.6667, 0.4351], ["Ga", 0.3333, 1.0, 0.4351], ["Ga", 0.1667, 0.1667, 0.4351], ["Ga", 0.3333, 0.5, 0.4351], ["Ga", 0.5, 0.8333, 0.4351], ["Ga", 0.5, 0.3333, 0.4351], ["Ga", 0.6667, 0.6667, 0.4351], ["Ga", 0.8333, 1.0, 0.4351], ["Ga", 0.6667, 0.1667, 0.4351], ["Ga", 0.8333, 0.5, 0.4351], ["Ga", 0.0, 0.8333, 0.4351], ["Ga", 1.0, 0.3333, 0.4351], ["N", 0.0, 0.5, 0.4214], ["N", 0.1667, 0.8333, 0.4214], ["N", 0.0, 0.0, 0.4214], ["N", 0.1667, 0.3333, 0.4214], ["N", 0.3333, 0.6667, 0.4214], ["N", 0.3333, 0.1667, 0.4214], ["N", 0.5, 0.5, 0.4214], ["N", 0.6667, 0.8333, 0.4214], ["N", 0.5, 0.0, 0.4214], ["N", 0.6667, 0.3333, 0.4214], ["N", 0.8333, 0.6667, 0.4214], ["N", 0.8333, 0.1667, 0.4214], ["Ga", 0.0, 0.5, 0.3794], ["Ga", 0.1667, 0.8333, 0.3794], ["Ga", 0.0, 0.0, 0.3794], ["Ga", 0.1667, 0.3333, 0.3794], ["Ga", 0.3333, 0.6667, 0.3794], ["Ga", 0.3333, 0.1667, 0.3794], ["Ga", 0.5, 0.5, 0.3794], ["Ga", 0.6667, 0.8333, 0.3794], ["Ga", 0.5, 0.0, 0.3794], ["Ga", 0.6667, 0.3333, 0.3794], ["Ga", 0.8333, 0.6667, 0.3794], ["Ga", 0.8333, 0.1667, 0.3794], ["N", 0.1667, 0.6667, 0.3656], ["N", 0.3333, 1.0, 0.3656], ["N", 0.1667, 0.1667, 0.3656], ["N", 0.3333, 0.5, 0.3656], ["N", 0.5, 0.8333, 0.3656], ["N", 0.5, 0.3333, 0.3656], ["N", 0.6667, 0.6667, 0.3656], ["N", 0.8333, 1.0, 0.3656], ["N", 0.6667, 0.1667, 0.3656], ["N", 0.8333, 0.5, 0.3656], ["N", 0.0, 0.8333, 0.3656], ["N", 1.0, 0.3333, 0.3656], ["H", 0.3333, 1.0, 0.3437], ["H", 0.1667, 0.1667, 0.3437], ["H", 0.3333, 0.5, 0.3437], ["H", 0.5, 0.8333, 0.3437], ["H", 0.6667, 0.6667, 0.3437], ["H", 0.6667, 0.1667, 0.3437], ["H", 0.8333, 0.5, 0.3437], ["H", 0.0, 0.8333, 0.3437], ["H", 1.0, 0.3333, 0.3437], ["Ga", 0.9958, 0.4976, 0.9989], ["Ga", 0.1669, 0.8309, 0.0005], ["Ga", 0.0014, 0.9975, 0.0013], ["Ga", 0.168, 0.334, 0.0003], ["Ga", 0.3365, 0.6678, 0.9938], ["Ga", 0.3349, 0.1625, 0.9992], ["Ga", 0.4999, 0.4969, 0.9993], ["Ga", 0.669, 0.8333, 1.0], ["Ga", 0.5043, 0.0006, 0.002], ["Ga", 0.6653, 0.329, 0.0033], ["Ga", 0.835, 0.6698, 0.0007], ["Ga", 0.8375, 0.1662, 0.0018], ["N", 0.1672, 0.6621, 0.0117], ["N", 0.3359, 0.9974, 0.0142], ["N", 0.1689, 0.1669, 0.0134], ["N", 0.3352, 0.5018, 0.012], ["N", 0.4988, 0.8282, 0.0127], ["N", 0.4977, 0.3307, 0.0138], ["N", 0.6646, 0.6645, 0.0134], ["N", 0.8352, 0.9975, 0.0148], ["N", 0.6712, 0.1654, 0.0159], ["N", 0.8335, 0.502, 0.0137], ["N", 0.0016, 0.8328, 0.015], ["N", 0.0019, 0.3359, 0.014], ["Ga", 0.1677, 0.6657, 0.0543], ["Ga", 0.3336, 0.9998, 0.0558], ["Ga", 0.1673, 0.167, 0.0555], ["Ga", 0.3339, 0.5015, 0.0545], ["Ga", 0.4989, 0.8312, 0.0549], ["Ga", 0.4989, 0.333, 0.0557], ["Ga", 0.6662, 0.6664, 0.0555], ["Ga", 0.8334, 0.9993, 0.0562], ["Ga", 0.6673, 0.166, 0.0568], ["Ga", 0.8345, 0.5011, 0.0558], ["Ga", 0.0005, 0.8334, 0.0562], ["Ga", 0.0004, 0.3341, 0.0558], ["N", 0.0, 0.5, 0.0695], ["N", 0.1667, 0.8333, 0.0695], ["N", 0.0, 0.0, 0.0695], ["N", 0.1667, 0.3333, 0.0695], ["N", 0.3333, 0.6667, 0.0695], ["N", 0.3333, 0.1667, 0.0695], ["N", 0.5, 0.5, 0.0695], ["N", 0.6667, 0.8333, 0.0695], ["N", 0.5, 0.0, 0.0695], ["N", 0.6667, 0.3333, 0.0695], ["N", 0.8333, 0.6667, 0.0695], ["N", 0.8333, 0.1667, 0.0695], ["Ga", 0.0, 0.5, 0.1115], ["Ga", 0.1667, 0.8333, 0.1115], ["Ga", 0.0, 0.0, 0.1115], ["Ga", 0.1667, 0.3333, 0.1115], ["Ga", 0.3333, 0.6667, 0.1115], ["Ga", 0.3333, 0.1667, 0.1115], ["Ga", 0.5, 0.5, 0.1115], ["Ga", 0.6667, 0.8333, 0.1115], ["Ga", 0.5, 0.0, 0.1115], ["Ga", 0.6667, 0.3333, 0.1115], ["Ga", 0.8333, 0.6667, 0.1115], ["Ga", 0.8333, 0.1667, 0.1115], ["N", 0.1667, 0.6667, 0.1253], ["N", 0.3333, 1.0, 0.1253], ["N", 0.1667, 0.1667, 0.1253], ["N", 0.3333, 0.5, 0.1253], ["N", 0.5, 0.8333, 0.1253], ["N", 0.5, 0.3333, 0.1253], ["N", 0.6667, 0.6667, 0.1253], ["N", 0.8333, 1.0, 0.1253], ["N", 0.6667, 0.1667, 0.1253], ["N", 0.8333, 0.5, 0.1253], ["N", 0.0, 0.8333, 0.1253], ["N", 1.0, 0.3333, 0.1253], ["Ga", 0.1667, 0.6667, 0.1673], ["Ga", 0.3333, 1.0, 0.1673], ["Ga", 0.1667, 0.1667, 0.1673], ["Ga", 0.3333, 0.5, 0.1673], ["Ga", 0.5, 0.8333, 0.1673], ["Ga", 0.5, 0.3333, 0.1673], ["Ga", 0.6667, 0.6667, 0.1673], ["Ga", 0.8333, 1.0, 0.1673], ["Ga", 0.6667, 0.1667, 0.1673], ["Ga", 0.8333, 0.5, 0.1673], ["Ga", 0.0, 0.8333, 0.1673], ["Ga", 1.0, 0.3333, 0.1673], ["N", 0.0, 0.5, 0.181], ["N", 0.1667, 0.8333, 0.181], ["N", 0.0, 0.0, 0.181], ["N", 0.1667, 0.3333, 0.181], ["N", 0.3333, 0.6667, 0.181], ["N", 0.3333, 0.1667, 0.181], ["N", 0.5, 0.5, 0.181], ["N", 0.6667, 0.8333, 0.181], ["N", 0.5, 0.0, 0.181], ["N", 0.6667, 0.3333, 0.181], ["N", 0.8333, 0.6667, 0.181], ["N", 0.8333, 0.1667, 0.181], ["Ga", 0.0, 0.5, 0.2231], ["Ga", 0.1667, 0.8333, 0.2231], ["Ga", 0.0, 0.0, 0.2231], ["Ga", 0.1667, 0.3333, 0.2231], ["Ga", 0.3333, 0.6667, 0.2231], ["Ga", 0.3333, 0.1667, 0.2231], ["Ga", 0.5, 0.5, 0.2231], ["Ga", 0.6667, 0.8333, 0.2231], ["Ga", 0.5, 0.0, 0.2231], ["Ga", 0.6667, 0.3333, 0.2231], ["Ga", 0.8333, 0.6667, 0.2231], ["Ga", 0.8333, 0.1667, 0.2231], ["N", 0.1667, 0.6667, 0.2368], ["N", 0.3333, 1.0, 0.2368], ["N", 0.1667, 0.1667, 0.2368], ["N", 0.3333, 0.5, 0.2368], ["N", 0.5, 0.8333, 0.2368], ["N", 0.5, 0.3333, 0.2368], ["N", 0.6667, 0.6667, 0.2368], ["N", 0.8333, 1.0, 0.2368], ["N", 0.6667, 0.1667, 0.2368], ["N", 0.8333, 0.5, 0.2368], ["N", 0.0, 0.8333, 0.2368], ["N", 1.0, 0.3333, 0.2368], ["H", 0.3333, 1.0, 0.2587], ["H", 0.1667, 0.1667, 0.2587], ["H", 0.3333, 0.5, 0.2587], ["H", 0.5, 0.8333, 0.2587], ["H", 0.6667, 0.6667, 0.2587], ["H", 0.6667, 0.1667, 0.2587], ["H", 0.8333, 0.5, 0.2587], ["H", 0.0, 0.8333, 0.2587], ["H", 1.0, 0.3333, 0.2587], ["Ta", 0.0337, 0.1698, 0.9361], ["Ta", 0.9615, 0.6419, 0.8155], ["O", 0.3835, 0.5971, 0.7077], ["O", 0.8001, 0.3301, 0.6855], ["Mg", 0.1493, 0.5002, 0.9395], ["Ta", 0.8011, 0.9095, 0.7379], ["O", 0.1497, 0.3297, 0.9603], ["O", 0.6971, 0.1801, 0.7452], ["O", 0.1981, 0.6304, 0.9051], ["Ta", 0.8162, 0.4997, 0.6676], ["O", 0.9061, 0.1134, 0.7348], ["Ta", 0.1959, 0.9866, 0.9369], ["O", 0.1771, 0.9135, 0.7911], ["O", 0.276, 0.9449, 0.9075], ["O", 0.0018, 0.0319, 0.6409], ["O", 0.3244, 0.6692, 0.7565], ["O", 0.1996, 0.0554, 0.6923], ["O", 0.5025, 0.4851, 0.9593], ["Ta", 0.6687, 0.268, 0.8258], ["O", 0.6182, 0.3609, 0.7647], ["Mg", 0.3252, 0.3031, 0.7333], ["O", 0.4158, 0.9604, 0.7483], ["O", 0.3772, 0.8403, 0.801], ["O", 0.4842, 0.4817, 0.7445], ["O", 0.0992, 0.6485, 0.7927], ["O", 0.2783, 0.8307, 0.6905], ["O", 0.1488, 0.5182, 0.6878], ["O", 0.1644, 0.8172, 0.6387], ["O", 0.8825, 0.124, 0.8587], ["Ta", 0.7999, 0.3824, 0.9346], ["O", 0.8219, 0.8902, 0.6979], ["O", 0.2683, 0.3288, 0.8475], ["O", 0.952, 0.8773, 0.7486], ["O", 0.607, 0.855, 0.7404], ["Mg", 0.839, 0.2308, 0.7156], ["O", 0.4157, 0.7563, 0.8645], ["O", 0.0175, 0.4105, 0.8545], ["O", 0.3276, 0.1313, 0.9605], ["O", 0.7002, 0.4669, 0.9209], ["Ta", 0.3273, 0.5073, 0.6694], ["O", 0.7484, 0.1995, 0.9174], ["O", 0.0179, 0.2663, 0.8001], ["Ta", 0.3208, 0.0049, 0.7103], ["O", 0.0265, 0.2992, 0.9097], ["O", 0.701, 0.862, 0.9601], ["Ta", 0.8887, 0.2736, 0.8796], ["O", 0.8622, 0.1532, 0.9627], ["O", 0.4396, 0.3382, 0.899], ["O", 0.5235, 0.1394, 0.7999], ["O", 0.399, 0.1765, 0.7353], ["O", 0.9998, 0.3763, 0.7392], ["Ta", 0.54, 0.1614, 0.7598], ["Mg", 0.9975, 0.7388, 0.7266], ["O", 0.1588, 0.1353, 0.917], ["O", 0.8376, 0.7034, 0.9619], ["Mg", 0.0617, 0.5808, 0.8762], ["O", 0.0102, 0.9988, 0.9607], ["O", 0.6797, 0.3284, 0.6416], ["O", 0.6927, 0.6947, 0.9119], ["O", 0.1245, 0.6601, 0.7376], ["Ta", 0.0406, 0.2411, 0.7623], ["O", 0.6972, 0.4972, 0.6991], ["O", 0.3286, 0.6575, 0.9543], ["Ta", 0.6872, 0.016, 0.9396], ["O", 0.6569, 0.8826, 0.8291], ["O", 0.2892, 0.5731, 0.822], ["Ta", 0.6462, 0.1556, 0.6646], ["O", 0.7081, 0.2347, 0.8627], ["O", 0.004, 0.1637, 0.6829], ["O", 0.6974, 0.6975, 0.7444], ["O", 0.5279, 0.31, 0.8395], ["O", 0.9835, 0.6544, 0.6871], ["O", 0.7571, 0.1638, 0.8119], ["Ta", 0.365, 0.2532, 0.8621], ["Ta", 0.6835, 0.514, 0.7394], ["O", 0.4242, 0.5697, 0.9057], ["Ta", 0.0315, 0.9557, 0.7873], ["Mg", 0.1485, 0.3855, 0.8303], ["Ta", 0.1528, 0.6892, 0.6649], ["O", 0.9699, 0.475, 0.9578], ["O", 0.2196, 0.3901, 0.7489], ["Ta", 0.4979, 0.6616, 0.7514], ["O", 0.9039, 0.4493, 0.8981], ["O", 0.7111, 0.8631, 0.6411], ["Ta", 0.18, 0.5305, 0.7284], ["O", 0.2943, 0.168, 0.6396], ["O", 0.8482, 0.9855, 0.7807], ["O", 0.2906, 0.6425, 0.644], ["O", 0.5533, 0.8931, 0.913], ["O", 0.0415, 0.7143, 0.8519], ["O", 0.7888, 0.6097, 0.6408], ["O", 0.1799, 0.8942, 0.7378], ["Ta", 0.1684, 0.1738, 0.666], ["O", 0.1537, 0.8381, 0.9618], ["O", 0.7153, 0.0584, 0.6887], ["Ta", 0.844, 0.8257, 0.9338], ["Ta", 0.8236, 0.0393, 0.8206], ["O", 0.1892, 0.3483, 0.6433], ["Ta", 0.4419, 0.7436, 0.8224], ["Ta", 0.5478, 0.5019, 0.9213], ["O", 0.2529, 0.0674, 0.8576], ["Ta", 0.3932, 0.7177, 0.9042], ["O", 0.987, 0.527, 0.6424], ["O", 0.521, 0.6816, 0.7907], ["O", 0.8998, 0.7556, 0.8018], ["O", 0.9958, 0.0154, 0.8224], ["O", 0.8064, 0.1477, 0.6405], ["O", 0.4706, 0.5369, 0.6447], ["Mg", 0.1318, 0.8963, 0.8765], ["O", 0.8108, 0.4556, 0.8176], ["O", 0.5005, 0.1128, 0.6911], ["O", 0.1381, 0.1389, 0.7667], ["O", 0.0017, 0.8574, 0.9118], ["Ta", 0.8324, 0.0074, 0.6657], ["O", 0.2945, 0.3373, 0.6907], ["O", 0.518, 0.0281, 0.6387], ["O", 0.8556, 0.0093, 0.9189], ["Ta", 0.247, 0.8072, 0.7679], ["O", 0.5584, 0.0144, 0.9642], ["O", 0.6777, 0.3109, 0.9651], ["O", 0.8631, 0.5901, 0.7504]]}, "structure_after_r2scan": {"lattice_angstrom": [[9.567, 5.524, 0.0], [-9.567, 5.524, 0.0], [0.0, 0.0, 46.574]], "sites_fractional": [["Ga", 0.9971, 0.502, 0.6027], ["Ga", 0.1651, 0.8345, 0.6002], ["Ga", 0.9991, 0.0023, 0.6011], ["Ga", 0.1679, 0.3357, 0.6029], ["Ga", 0.3296, 0.6663, 0.6032], ["Ga", 0.3303, 0.1679, 0.6017], ["Ga", 0.4985, 0.506, 0.6051], ["Ga", 0.6695, 0.8363, 0.6026], ["Ga", 0.4991, 0.0017, 0.6004], ["Ga", 0.6658, 0.3339, 0.6015], ["Ga", 0.8274, 0.6624, 0.6029], ["Ga", 0.8299, 0.166, 0.6009], ["N", 0.1654, 0.666, 0.5882], ["N", 0.3316, 0.0021, 0.5879], ["N", 0.1646, 0.1696, 0.5877], ["N", 0.3328, 0.5024, 0.5892], ["N", 0.4982, 0.8314, 0.5897], ["N", 0.4992, 0.3386, 0.5902], ["N", 0.6637, 0.6667, 0.5892], ["N", 0.8333, 0.0018, 0.5873], ["N", 0.6657, 0.169, 0.587], ["N", 0.8321, 0.4996, 0.5879], ["N", 0.995, 0.8317, 0.5893], ["N", 0.0004, 0.3357, 0.5899], ["Ga", 0.1667, 0.6659, 0.5466], ["Ga", 0.3333, 0.0007, 0.5463], ["Ga", 0.1662, 0.1674, 0.5464], ["Ga", 0.3337, 0.5003, 0.5472], ["Ga", 0.4997, 0.8324, 0.5471], ["Ga", 0.5001, 0.3349, 0.5474], ["Ga", 0.6659, 0.6662, 0.5472], ["Ga", 0.8333, 0.0001, 0.5462], ["Ga", 0.6669, 0.1674, 0.546], ["Ga", 0.8335, 0.5, 0.5465], ["Ga", 0.9985, 0.8328, 0.5468], ["Ga", 0.0005, 0.3339, 0.5472], ["N", 0.0, 0.5, 0.5329], ["N", 0.1667, 0.8333, 0.5329], ["N", 0.0, 0.0, 0.5329], ["N", 0.1667, 0.3333, 0.5329], ["N", 0.3333, 0.6667, 0.5329], ["N", 0.3333, 0.1667, 0.5329], ["N", 0.5, 0.5, 0.5329], ["N", 0.6667, 0.8333, 0.5329], ["N", 0.5, 0.0, 0.5329], ["N", 0.6667, 0.3333, 0.5329], ["N", 0.8333, 0.6667, 0.5329], ["N", 0.8333, 0.1667, 0.5329], ["Ga", 0.0, 0.5, 0.4909], ["Ga", 0.1667, 0.8333, 0.4909], ["Ga", 0.0, 0.0, 0.4909], ["Ga", 0.1667, 0.3333, 0.4909], ["Ga", 0.3333, 0.6667, 0.4909], ["Ga", 0.3333, 0.1667, 0.4909], ["Ga", 0.5, 0.5, 0.4909], ["Ga", 0.6667, 0.8333, 0.4909], ["Ga", 0.5, 0.0, 0.4909], ["Ga", 0.6667, 0.3333, 0.4909], ["Ga", 0.8333, 0.6667, 0.4909], ["Ga", 0.8333, 0.1667, 0.4909], ["N", 0.1667, 0.6667, 0.4772], ["N", 0.3333, 1.0, 0.4772], ["N", 0.1667, 0.1667, 0.4772], ["N", 0.3333, 0.5, 0.4772], ["N", 0.5, 0.8333, 0.4772], ["N", 0.5, 0.3333, 0.4772], ["N", 0.6667, 0.6667, 0.4772], ["N", 0.8333, 1.0, 0.4772], ["N", 0.6667, 0.1667, 0.4772], ["N", 0.8333, 0.5, 0.4772], ["N", 0.0, 0.8333, 0.4772], ["N", 1.0, 0.3333, 0.4772], ["Ga", 0.1667, 0.6667, 0.4351], ["Ga", 0.3333, 1.0, 0.4351], ["Ga", 0.1667, 0.1667, 0.4351], ["Ga", 0.3333, 0.5, 0.4351], ["Ga", 0.5, 0.8333, 0.4351], ["Ga", 0.5, 0.3333, 0.4351], ["Ga", 0.6667, 0.6667, 0.4351], ["Ga", 0.8333, 1.0, 0.4351], ["Ga", 0.6667, 0.1667, 0.4351], ["Ga", 0.8333, 0.5, 0.4351], ["Ga", 0.0, 0.8333, 0.4351], ["Ga", 1.0, 0.3333, 0.4351], ["N", 0.0, 0.5, 0.4214], ["N", 0.1667, 0.8333, 0.4214], ["N", 0.0, 0.0, 0.4214], ["N", 0.1667, 0.3333, 0.4214], ["N", 0.3333, 0.6667, 0.4214], ["N", 0.3333, 0.1667, 0.4214], ["N", 0.5, 0.5, 0.4214], ["N", 0.6667, 0.8333, 0.4214], ["N", 0.5, 0.0, 0.4214], ["N", 0.6667, 0.3333, 0.4214], ["N", 0.8333, 0.6667, 0.4214], ["N", 0.8333, 0.1667, 0.4214], ["Ga", 0.0, 0.5, 0.3794], ["Ga", 0.1667, 0.8333, 0.3794], ["Ga", 0.0, 0.0, 0.3794], ["Ga", 0.1667, 0.3333, 0.3794], ["Ga", 0.3333, 0.6667, 0.3794], ["Ga", 0.3333, 0.1667, 0.3794], ["Ga", 0.5, 0.5, 0.3794], ["Ga", 0.6667, 0.8333, 0.3794], ["Ga", 0.5, 0.0, 0.3794], ["Ga", 0.6667, 0.3333, 0.3794], ["Ga", 0.8333, 0.6667, 0.3794], ["Ga", 0.8333, 0.1667, 0.3794], ["N", 0.1667, 0.6667, 0.3656], ["N", 0.3333, 1.0, 0.3656], ["N", 0.1667, 0.1667, 0.3656], ["N", 0.3333, 0.5, 0.3656], ["N", 0.5, 0.8333, 0.3656], ["N", 0.5, 0.3333, 0.3656], ["N", 0.6667, 0.6667, 0.3656], ["N", 0.8333, 1.0, 0.3656], ["N", 0.6667, 0.1667, 0.3656], ["N", 0.8333, 0.5, 0.3656], ["N", 0.0, 0.8333, 0.3656], ["N", 1.0, 0.3333, 0.3656], ["H", 0.3333, 1.0, 0.3437], ["H", 0.1667, 0.1667, 0.3437], ["H", 0.3333, 0.5, 0.3437], ["H", 0.5, 0.8333, 0.3437], ["H", 0.6667, 0.6667, 0.3437], ["H", 0.6667, 0.1667, 0.3437], ["H", 0.8333, 0.5, 0.3437], ["H", 0.0, 0.8333, 0.3437], ["H", 1.0, 0.3333, 0.3437], ["Ga", 0.9976, 0.4985, 0.9991], ["Ga", 0.1676, 0.8312, 0.0006], ["Ga", 0.0024, 0.9983, 0.0013], ["Ga", 0.1688, 0.334, 0.0004], ["Ga", 0.3363, 0.6665, 0.995], ["Ga", 0.3355, 0.1626, 0.9993], ["Ga", 0.5005, 0.4971, 0.9996], ["Ga", 0.6693, 0.8338, 0.0], ["Ga", 0.5052, 0.0004, 0.0019], ["Ga", 0.6664, 0.3292, 0.0032], ["Ga", 0.8356, 0.6704, 0.0009], ["Ga", 0.8382, 0.1667, 0.0016], ["N", 0.1675, 0.6629, 0.0122], ["N", 0.337, 0.9977, 0.0141], ["N", 0.1698, 0.167, 0.0135], ["N", 0.3359, 0.5005, 0.0126], ["N", 0.5002, 0.8289, 0.013], ["N", 0.499, 0.3307, 0.0138], ["N", 0.6653, 0.6652, 0.0134], ["N", 0.836, 0.9983, 0.0146], ["N", 0.672, 0.1655, 0.0158], ["N", 0.8345, 0.5024, 0.0136], ["N", 0.0025, 0.8337, 0.015], ["N", 0.0027, 0.3359, 0.014], ["Ga", 0.1675, 0.6659, 0.0546], ["Ga", 0.3337, 0.9998, 0.0557], ["Ga", 0.1673, 0.167, 0.0555], ["Ga", 0.3338, 0.5011, 0.0548], ["Ga", 0.4992, 0.8315, 0.055], ["Ga", 0.499, 0.333, 0.0557], ["Ga", 0.6661, 0.6665, 0.0555], ["Ga", 0.8335, 0.9995, 0.0561], ["Ga", 0.6674, 0.166, 0.0568], ["Ga", 0.8346, 0.5011, 0.0557], ["Ga", 0.0006, 0.8336, 0.0562], ["Ga", 0.0005, 0.3341, 0.0557], ["N", 0.0, 0.5, 0.0695], ["N", 0.1667, 0.8333, 0.0695], ["N", 0.0, 0.0, 0.0695], ["N", 0.1667, 0.3333, 0.0695], ["N", 0.3333, 0.6667, 0.0695], ["N", 0.3333, 0.1667, 0.0695], ["N", 0.5, 0.5, 0.0695], ["N", 0.6667, 0.8333, 0.0695], ["N", 0.5, 0.0, 0.0695], ["N", 0.6667, 0.3333, 0.0695], ["N", 0.8333, 0.6667, 0.0695], ["N", 0.8333, 0.1667, 0.0695], ["Ga", 0.0, 0.5, 0.1115], ["Ga", 0.1667, 0.8333, 0.1115], ["Ga", 0.0, 0.0, 0.1115], ["Ga", 0.1667, 0.3333, 0.1115], ["Ga", 0.3333, 0.6667, 0.1115], ["Ga", 0.3333, 0.1667, 0.1115], ["Ga", 0.5, 0.5, 0.1115], ["Ga", 0.6667, 0.8333, 0.1115], ["Ga", 0.5, 0.0, 0.1115], ["Ga", 0.6667, 0.3333, 0.1115], ["Ga", 0.8333, 0.6667, 0.1115], ["Ga", 0.8333, 0.1667, 0.1115], ["N", 0.1667, 0.6667, 0.1253], ["N", 0.3333, 1.0, 0.1253], ["N", 0.1667, 0.1667, 0.1253], ["N", 0.3333, 0.5, 0.1253], ["N", 0.5, 0.8333, 0.1253], ["N", 0.5, 0.3333, 0.1253], ["N", 0.6667, 0.6667, 0.1253], ["N", 0.8333, 1.0, 0.1253], ["N", 0.6667, 0.1667, 0.1253], ["N", 0.8333, 0.5, 0.1253], ["N", 0.0, 0.8333, 0.1253], ["N", 1.0, 0.3333, 0.1253], ["Ga", 0.1667, 0.6667, 0.1673], ["Ga", 0.3333, 1.0, 0.1673], ["Ga", 0.1667, 0.1667, 0.1673], ["Ga", 0.3333, 0.5, 0.1673], ["Ga", 0.5, 0.8333, 0.1673], ["Ga", 0.5, 0.3333, 0.1673], ["Ga", 0.6667, 0.6667, 0.1673], ["Ga", 0.8333, 1.0, 0.1673], ["Ga", 0.6667, 0.1667, 0.1673], ["Ga", 0.8333, 0.5, 0.1673], ["Ga", 0.0, 0.8333, 0.1673], ["Ga", 1.0, 0.3333, 0.1673], ["N", 0.0, 0.5, 0.181], ["N", 0.1667, 0.8333, 0.181], ["N", 0.0, 0.0, 0.181], ["N", 0.1667, 0.3333, 0.181], ["N", 0.3333, 0.6667, 0.181], ["N", 0.3333, 0.1667, 0.181], ["N", 0.5, 0.5, 0.181], ["N", 0.6667, 0.8333, 0.181], ["N", 0.5, 0.0, 0.181], ["N", 0.6667, 0.3333, 0.181], ["N", 0.8333, 0.6667, 0.181], ["N", 0.8333, 0.1667, 0.181], ["Ga", 0.0, 0.5, 0.2231], ["Ga", 0.1667, 0.8333, 0.2231], ["Ga", 0.0, 0.0, 0.2231], ["Ga", 0.1667, 0.3333, 0.2231], ["Ga", 0.3333, 0.6667, 0.2231], ["Ga", 0.3333, 0.1667, 0.2231], ["Ga", 0.5, 0.5, 0.2231], ["Ga", 0.6667, 0.8333, 0.2231], ["Ga", 0.5, 0.0, 0.2231], ["Ga", 0.6667, 0.3333, 0.2231], ["Ga", 0.8333, 0.6667, 0.2231], ["Ga", 0.8333, 0.1667, 0.2231], ["N", 0.1667, 0.6667, 0.2368], ["N", 0.3333, 1.0, 0.2368], ["N", 0.1667, 0.1667, 0.2368], ["N", 0.3333, 0.5, 0.2368], ["N", 0.5, 0.8333, 0.2368], ["N", 0.5, 0.3333, 0.2368], ["N", 0.6667, 0.6667, 0.2368], ["N", 0.8333, 1.0, 0.2368], ["N", 0.6667, 0.1667, 0.2368], ["N", 0.8333, 0.5, 0.2368], ["N", 0.0, 0.8333, 0.2368], ["N", 1.0, 0.3333, 0.2368], ["H", 0.3333, 1.0, 0.2587], ["H", 0.1667, 0.1667, 0.2587], ["H", 0.3333, 0.5, 0.2587], ["H", 0.5, 0.8333, 0.2587], ["H", 0.6667, 0.6667, 0.2587], ["H", 0.6667, 0.1667, 0.2587], ["H", 0.8333, 0.5, 0.2587], ["H", 0.0, 0.8333, 0.2587], ["H", 1.0, 0.3333, 0.2587], ["Ta", 0.0354, 0.171, 0.9357], ["Ta", 0.9655, 0.6478, 0.8161], ["O", 0.3915, 0.5967, 0.7078], ["O", 0.8046, 0.3267, 0.6848], ["Mg", 0.1561, 0.5041, 0.9392], ["Ta", 0.8092, 0.9133, 0.7366], ["O", 0.15, 0.3271, 0.9604], ["O", 0.7024, 0.1735, 0.7453], ["O", 0.2108, 0.6361, 0.904], ["Ta", 0.8217, 0.497, 0.667], ["O", 0.9172, 0.1152, 0.7314], ["Ta", 0.1962, 0.9873, 0.9371], ["O", 0.1899, 0.9223, 0.7905], ["O", 0.2746, 0.9476, 0.9072], ["O", 0.0053, 0.0285, 0.6407], ["O", 0.3295, 0.669, 0.7554], ["O", 0.2, 0.0528, 0.6926], ["O", 0.5065, 0.4842, 0.9597], ["Ta", 0.6701, 0.2747, 0.8251], ["O", 0.6225, 0.356, 0.764], ["Mg", 0.3219, 0.2956, 0.7362], ["O", 0.4175, 0.9571, 0.7471], ["O", 0.3875, 0.8417, 0.7994], ["O", 0.4874, 0.4773, 0.7457], ["O", 0.1066, 0.6557, 0.7941], ["O", 0.2822, 0.8275, 0.6908], ["O", 0.1544, 0.5162, 0.6883], ["O", 0.1661, 0.8145, 0.6391], ["O", 0.8865, 0.1281, 0.8585], ["Ta", 0.8043, 0.3813, 0.935], ["O", 0.8317, 0.8932, 0.6969], ["O", 0.272, 0.337, 0.8499], ["O", 0.951, 0.8742, 0.7497], ["O", 0.6177, 0.8607, 0.7414], ["Mg", 0.842, 0.2287, 0.715], ["O", 0.4349, 0.7537, 0.8618], ["O", 0.024, 0.4183, 0.8544], ["O", 0.328, 0.132, 0.9606], ["O", 0.7087, 0.4706, 0.9216], ["Ta", 0.3318, 0.5048, 0.6694], ["O", 0.7503, 0.1997, 0.9164], ["O", 0.0243, 0.2679, 0.8009], ["Ta", 0.3233, 0.0034, 0.7106], ["O", 0.0291, 0.2992, 0.909], ["O", 0.7022, 0.8636, 0.9601], ["Ta", 0.8924, 0.2798, 0.879], ["O", 0.8619, 0.156, 0.9622], ["O", 0.446, 0.3346, 0.8997], ["O", 0.5266, 0.1376, 0.7995], ["O", 0.4003, 0.1721, 0.7357], ["O", 0.9982, 0.3732, 0.7403], ["Ta", 0.5454, 0.1575, 0.7597], ["Mg", 0.9962, 0.7331, 0.727], ["O", 0.161, 0.1367, 0.9167], ["O", 0.8383, 0.7052, 0.9623], ["Mg", 0.0663, 0.587, 0.8768], ["O", 0.0115, 0.0007, 0.9607], ["O", 0.6819, 0.3265, 0.6414], ["O", 0.6938, 0.6942, 0.9118], ["O", 0.1216, 0.6536, 0.7392], ["Ta", 0.0349, 0.2349, 0.7625], ["O", 0.7011, 0.4904, 0.6984], ["O", 0.3268, 0.6517, 0.9563], ["Ta", 0.6883, 0.0168, 0.9392], ["O", 0.6712, 0.8915, 0.8254], ["O", 0.2996, 0.5751, 0.8194], ["Ta", 0.6473, 0.1527, 0.6645], ["O", 0.7144, 0.2449, 0.8618], ["O", 0.0069, 0.1676, 0.681], ["O", 0.6974, 0.6951, 0.738], ["O", 0.5246, 0.3084, 0.8392], ["O", 0.9876, 0.6491, 0.6875], ["O", 0.7654, 0.1755, 0.8117], ["Ta", 0.3653, 0.2544, 0.8629], ["Ta", 0.6832, 0.5094, 0.7382], ["O", 0.4267, 0.5654, 0.906], ["Ta", 0.0442, 0.9635, 0.7869], ["Mg", 0.1563, 0.3927, 0.8303], ["Ta", 0.1581, 0.6879, 0.6653], ["O", 0.9743, 0.4756, 0.958], ["O", 0.2179, 0.3883, 0.749], ["Ta", 0.5038, 0.6615, 0.7487], ["O", 0.9115, 0.4528, 0.8988], ["O", 0.7128, 0.8607, 0.6407], ["Ta", 0.1798, 0.5262, 0.7291], ["O", 0.2988, 0.1685, 0.6398], ["O", 0.8726, 0.0165, 0.7783], ["O", 0.2946, 0.6414, 0.6441], ["O", 0.5532, 0.8925, 0.9126], ["O", 0.043, 0.7183, 0.8528], ["O", 0.794, 0.6094, 0.6408], ["O", 0.1786, 0.8885, 0.7375], ["Ta", 0.1718, 0.1723, 0.6662], ["O", 0.1548, 0.8385, 0.9619], ["O", 0.7167, 0.0549, 0.6882], ["Ta", 0.8433, 0.8256, 0.934], ["Ta", 0.8364, 0.0544, 0.8198], ["O", 0.1942, 0.3487, 0.6433], ["Ta", 0.4548, 0.7434, 0.8192], ["Ta", 0.5523, 0.4999, 0.9218], ["O", 0.251, 0.0699, 0.8575], ["Ta", 0.4039, 0.7172, 0.9009], ["O", 0.9914, 0.5234, 0.6426], ["O", 0.5319, 0.6796, 0.7883], ["O", 0.9108, 0.7663, 0.8023], ["O", 0.0058, 0.0238, 0.8214], ["O", 0.8074, 0.1461, 0.64], ["O", 0.4746, 0.5342, 0.6448], ["Mg", 0.1282, 0.9, 0.8767], ["O", 0.8109, 0.4642, 0.8179], ["O", 0.503, 0.1112, 0.6913], ["O", 0.1491, 0.1455, 0.7655], ["O", 0.0013, 0.8578, 0.9122], ["Ta", 0.8359, 0.007, 0.6648], ["O", 0.2954, 0.335, 0.691], ["O", 0.5179, 0.0248, 0.6388], ["O", 0.856, 0.0087, 0.919], ["Ta", 0.2499, 0.8049, 0.7676], ["O", 0.5607, 0.0149, 0.9641], ["O", 0.6809, 0.3097, 0.9651], ["O", 0.8593, 0.59, 0.7514]]}, "definitions": "The barrier for holes is the channel's valence edge less the insulator's, and that for electrons is the insulator's conduction edge less the channel's. By our own rule, the glass's valence edge passes over one filled level for every 20 anions, which in oxides usually puts it 0.2 to 0.7 eV under the highest, and with nitrogen can put it further. Its conduction edge passes over up to as many empty levels that are spread over fewer than ten atoms.", "run_times": ["r²SCAN and HSE06 on the channel's crystal (4 atoms): 11 s on 16 vCPUs (Intel Xeon).", "melt, quench and vibrations of the glass with PET-MAD, 6 runs (96 atoms): 1,979 to 2,067 s each on 4 vCPUs (AMD EPYC).", "r²SCAN relaxation of the glass in the DFT code, 6 runs (96 atoms): 147 to 316 s each on 16 vCPUs (AMD EPYC).", "levels of the glass in the DFT code, once with HSE06 and twice with dielectric-dependent PBE0, 6 runs (96 atoms): 260 to 437 s each on 16 vCPUs (AMD EPYC, Intel Xeon).", "melt and quench of the insulator on the channel with PET-MAD, 10 runs (289 atoms): 551 to 1,463 s each on 16 vCPUs (AMD EPYC, Intel Xeon).", "r²SCAN relaxation of the stack in the DFT code, 10 runs (379 atoms): 407 to 1,831 s each on 16 vCPUs (Intel Xeon)."]}